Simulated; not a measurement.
{"formula": "Ba2RhP", "space_group": "R3m", "property": "Bader charges", "method": {"name": "r²SCAN+rVV10, with Bader's analysis of the density", "program": "our DFT code", "known_error": "In our tests on over 100 crystals, our DFT code's and VASP's mean charges of an element differed by 0.01 e in the median, and by about 0.3 e at most, in perchlorates, where our DFT code's match a calculation with all the electrons."}, "notes": ["A Bader charge is not an oxidation state: in a salt it's usually smaller, and in an alloy it also counts how the atoms share the space.", "Our own script averages the atoms' charges, and gives any maximum of the density on a bond between two like atoms of a non-metal or metalloid to those atoms.", "Electrons between the atoms, as in an electride, count as an atom's unless the density has a maximum there."], "values": {"mean_charges_e": {"Ba": 0.85, "Rh": -0.7, "P": -1.0}, "mean_basin_volumes_Å3": {"Ba": 45.5, "Rh": 23.2, "P": 23.2}}, "structure": {"cell": {"a": 4.262, "c": 26.21}, "sites": [["Ba", "3a", 0, 0, 0], ["Ba", "3a", 0, 0, 0.157], ["Rh", "3a", 0, 0, 0.4116], ["P", "3a", 0, 0, 0.7454]], "relaxed_in": "r²SCAN+rVV10", "starting_structure": "a calculated one from the Alexandria database"}, "ground_state": {"method": "r²SCAN+rVV10", "program": "our DFT code", "energy_above_hull_meV_per_atom": 55, "magnetic_order": "none"}, "run_times": {"this_property": ["Our DFT code, r²SCAN+rVV10 single point with Bader charges (4 atoms, 2,000 k-points): 11 s on 16 vCPUs (AMD EPYC)."]}}